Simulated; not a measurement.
{"series": "Guests put into the same voids of amorphous W₆₄B₂₀N₁₆, in which only the guest changes", "guest": "Pt", "host": "amorphous W₆₄B₂₀N₁₆", "what": "One extra Pt atom, put in turn into each cell's roomiest void and the roomiest that lies 4.5 Å or more from that, and the lowest way that was found out of the place in which it comes to rest. That can be the site of a host atom, which it has pushed away. These are single hops, often uphill or with neighbours moving too, and not a path across the film.", "method": "Plane-wave PAW DFT in our DFT code, in neutral cells at the host's own lattice, with a Gaussian smearing of 0.1 eV and no vibrational terms. r²SCAN relaxed the atoms to about 0.025 eV/Å, and ran climbing-image elastic bands to 0.06, at the one k-point (¼, ¼, ¼) and without the program's default test that a top has only one unstable direction. Its energies are single points with a search for lower electronic states, on a shifted 2×2×2 mesh, with a smooth cutoff centred on 570 eV, and are extrapolated to no smearing. PBEsol and RPBE have the same structures, scaled to the host's volume in that functional, with no relaxation or search of their own, so a very low barrier can come out negative. They start from r²SCAN's state, or for a foreign guest from V to Ni afresh, with a moment on it.", "search": "The learned potential PET-MAD-S 1.6 let the guest fall, up to six times, to any lower state that it found within 2 Å or behind a barrier under 0.3 eV. It then pulled it in up to 16 directions until it rested in a well 2 Å or more away, and relaxed up to six of those paths. r²SCAN ran up to four of the lowest. From r²SCAN's start, another learned potential then made bands to up to 32 points around the guest, and r²SCAN ran up to three of the lowest. Where r²SCAN met a lower start, both searches proposed again from there, for up to six rounds in all. r²SCAN's lowest band from the last start that moves the guest 1.8 Å or more is given, with any that ends in a well preferred. In 2 of the voids a like guest's result pointed to a much lower path or site, so its path, or its whole structure with this guest in its place, was tried too, with more rounds from any lower start. ", "definitions": "The solution energy is the cell's with the guest, less the host's and that of an atom of the guest's element. Where the host relaxed to a lower state once the guest was taken out, that state is the reference (host_settled_by_eV). The barrier is the path's top over its start, and the top over the element is the sum of those two. Any settling of the glass along the path counts in its top and end. Where the guest's resting place includes the chief moves of a still lower state, which the same cell reached once a guest was taken out in another run, that one is the reference (host_settled_in_another_run_by_eV). An element's reference is its crystal, relaxed in each functional: face-centred cubic Pt. A rate is (kT/h) exp(−barrier/kT), with that prefactor assumed, for a guest that is already at the start. It ignores the hop back, and so is no rate of diffusion. Neighbours lie within 0.45 Å of the sum of the two covalent radii. Charges and volumes are Bader's, and are null where the program warned of unstable basins at or beside the guest, and for Be, whose charges proved erratic. Moments are Hirshfeld's, and in a host that is otherwise no magnet a small one on the cell alone may be an artefact. atoms_near lists those within 3.6 Å of the guest, by their x, y and z from it in Å. band is at the one k-point, and gives each image's distance of the guest from its start in Å, and its energy in eV. Of the other bands, an unfinished one was usually stopped as too high, so its top is no saddle, and one to no well ends under 0.05 eV below its top. band's_warnings are the program's own codes. estimated_change_at_a_relaxed_volume_eV comes from the pressures and the bulk modulus, and isn't included in any value.", "lab_check": "This missed its check. It rests on three loose measurements of Cu's activation energy, with a mark of 25% on average. The last probably includes the energy of solution, and our mean top over the element is 58% under it. We found no value that we could use for amorphous Ta–N, Ta–Si–N, Ti–Si–N, W–N or a carbide. In 32 scored cases in metallic glasses the same barrier was on average 53% off, and too low in all. So these single hops' barriers and rates shouldn't be taken for those of long-range diffusion. No solution energy was checked.", "known_errors": "Sites differ, so in nitrides and carbides a case's mean solution energy has a standard error of about 0.24 eV (34% of its typical size), and its mean barrier one of 0.23 eV (18%). In other hosts those are 0.16 eV (26%) and 0.18 eV (16%). A missed path leaves a barrier too high, and a missed site leaves a solution energy too high and usually its barrier too low. A settling of the glass that no run exposed counts as binding, and leaves a solution energy too low. The later rounds of the search lowered the first round's top by over 0.1 eV in 161 of 791 voids. In 5% of hops the motion across the top is chiefly the host's, so the barrier of the guest's own step may differ. In 15 cases, a search twice as hard from another seed moved 90 solution energies by a mean of 0.24 eV (31% of their mean size): 22 down and 14 up by over 0.1 eV, and at worst by 2.0. It moved 88 barriers by a mean of 0.29 eV (22% of their mean size): 22 down and 24 up by over 0.1 eV, and at worst by 2.5. It moved those 15 cases' mean barriers by a mean of 0.16 eV (12% of their mean size). Going from the one k-point to the mesh moved 1309 barriers of voids and vacancies by a mean of 0.05 eV (5% of their mean size), and a 3×3×3 mesh then moved 16 voids' barriers by a mean of 0.02 eV (1% of their mean size). VASP's r²SCAN, on the same structures, differed from 23 barriers by a mean of 0.005 eV (0.5% of their mean size). The test of a top's order left 13 voids' barriers unchanged, 12 of them in metallic glasses. Three more, in trial cells of nitrides, gave no comparison, as the repeat found a lower start. No larger cell was tried.", "the_host": {"cells": "3 periodic cells with no surface, chosen from four or five for a low energy and no strong Bragg peak, though so small a cell can be partly ordered or demixed. Learned potentials quenched them from the melt (NEP89, under 1 GPa, at about 10 and 200 K/ps; PET-MAD-S 1.6 at about 400 K/ps), with springs to keep hot anions from pairing. The learned PET-MAD-S 1.6 annealed each briefly and kept whichever of 630 or more local disturbances, swaps of unlike atoms among them, lowered it, and r²SCAN relaxed it to about zero stress. Such a glass can still settle further, and a deposited film can be more porous, less pure or crystalline.", "atoms_in_a_cell": {"B": 22, "N": 18, "W": 70}, "in_r²SCAN_without_spin": {"density_g_cm3": 16.06, "one_cell's_rough_bulk_modulus_GPa": 290, "states_at_the_Fermi_level_per_eV_and_atom": 0.43, "mean_Bader_charges_e": {"B": -0.95, "N": -1.54, "W": 0.7}}}, "over_the_voids": {"solution_energy_eV": {"count": 6, "mean": {"r²SCAN": 0.06, "PBEsol": 0.04, "RPBE": 0.13}, "r²SCAN's_standard_error": 0.23, "methods'_agreement_beyond_0.05_eV": {"on_each_member's_sign": {"agree": 3, "disagree": 0, "too_close_to_tell": 3}, "on_each_pair's_order": {"agree": 12, "disagree": 0, "too_close_to_tell": 3}}}, "barrier_eV": {"count": 6, "mean": {"r²SCAN": 2.06, "PBEsol": 2.01, "RPBE": 1.92}, "r²SCAN's_range": [3.01], "r²SCAN's_standard_error": 0.3, "methods'_agreement_beyond_0.05_eV": {"on_each_member's_sign": {"agree": 6, "disagree": 0}, "on_each_pair's_order": {"agree": 13, "disagree": 1, "too_close_to_tell": 1}}}, "top_over_the_element_eV": {"count": 6, "mean": {"r²SCAN": 2.12, "PBEsol": 2.05, "RPBE": 2.04}, "r²SCAN's_range": [2.92], "r²SCAN's_standard_error": 0.3, "methods'_agreement_beyond_0.05_eV": {"on_each_member's_sign": {"agree": 6, "disagree": 0}, "on_each_pair's_order": {"agree": 14, "disagree": 0, "too_close_to_tell": 1}}}}, "voids": [{"cell": 1, "solution_energy_eV": {"PBEsol": -0.61, "RPBE": -0.62}, "barrier_eV": {"r²SCAN": 1.87, "PBEsol": 1.67, "RPBE": 1.73}, "top_over_the_element_eV": {"PBEsol": 1.06, "RPBE": 1.12}, "end_over_start_eV": {"r²SCAN": 1.74, "PBEsol": 1.61, "RPBE": 1.63}, "log10_of_the_hop's_rate_per_s": {"100 °C": {"r²SCAN": -12.4, "PBEsol": -9.7, "RPBE": -10.5, "spread": 2.7}, "400 °C": {"r²SCAN": -0.9, "PBEsol": 0.6, "RPBE": 0.2, "spread": 1.5}}, "host_settled_in_another_run_by_eV": {"r²SCAN": 0.1}, "in_r²SCAN": {"start's_distance_from_the_void_Å": 0.5, "at_the_start": {"neighbours": {"W": {"count": 8, "shortest_Å": 2.5, "mean_Å": 2.73}}, "charge_e": -1.1, "volume_Å³": 19.6, "moment_μB": 0.0}, "host_atoms_displaced_over_1_Å_at_the_start": {"B": 1, "N": 2}, "rise_in_the_cell's_pressure_on_insertion_GPa": 4.19, "estimated_change_at_a_relaxed_volume_eV": {"solution_energy": -0.25, "barrier": 0.06}, "at_the_top": {"neighbours": {"B": {"count": 1, "shortest_Å": 2.44, "mean_Å": 2.44}, "N": {"count": 1, "shortest_Å": 2.18, "mean_Å": 2.18}, "W": {"count": 9, "shortest_Å": 2.48, "mean_Å": 2.9}}, "charge_e": -0.67, "volume_Å³": 17.9, "moment_μB": 0.0}, "moving_most_across_the_top": "the guest", "at_the_end": {"neighbours": {"B": {"count": 1, "shortest_Å": 2.18, "mean_Å": 2.18}, "N": {"count": 1, "shortest_Å": 2.2, "mean_Å": 2.2}, "W": {"count": 7, "shortest_Å": 2.52, "mean_Å": 2.72}}, "charge_e": -0.78, "volume_Å³": 17.3, "moment_μB": 0.0}, "jump_Å": 1.94, "neighbours_left_behind": 5, "other_atoms_that_moved_over_1_Å": ["N 2.0"], "band": [[0.0, 0.0], [0.0, 0.15], [0.1, 0.36], [0.1, 0.34], [0.2, 0.44], [0.2, 0.42], [0.3, 0.23], [0.5, 0.4], [0.9, 1.23], [1.5, 1.88], [1.9, 1.8]], "other_bands'_tops_eV": ["2.03 (unfinished)", "3.50 (unfinished)", "3.97 (unfinished)", "4.24 (unfinished)", "2.99 (unfinished)"], "moved_with_spin": false, "rise_in_the_cell's_pressure_from_start_to_top_GPa": -0.54}}, {"cell": 1, "solution_energy_eV": {"r²SCAN": -0.09, "PBEsol": -0.11, "RPBE": 0.0}, "barrier_eV": {"r²SCAN": 3.01, "PBEsol": 3.26, "RPBE": 2.83}, "top_over_the_element_eV": {"r²SCAN": 2.92, "PBEsol": 3.15, "RPBE": 2.83}, "end_over_start_eV": {"r²SCAN": 2.25, "PBEsol": 2.39, "RPBE": 2.03}, "log10_of_the_hop's_rate_per_s": {"100 °C": {"r²SCAN": -27.7, "PBEsol": -31.1, "RPBE": -25.3, "spread": 5.8}, "400 °C": {"r²SCAN": -9.4, "PBEsol": -11.2, "RPBE": -8.0, "spread": 3.2}}, "in_r²SCAN": {"start's_distance_from_the_void_Å": 2.9, "at_the_start": {"neighbours": {"B": {"count": 1, "shortest_Å": 2.3, "mean_Å": 2.3}, "N": {"count": 1, "shortest_Å": 2.23, "mean_Å": 2.23}, "W": {"count": 8, "shortest_Å": 2.53, "mean_Å": 2.69}}, "charge_e": -1.09, "volume_Å³": 17.7, "moment_μB": 0.0}, "host_atoms_displaced_over_1_Å_at_the_start": {"N": 1}, "rise_in_the_cell's_pressure_on_insertion_GPa": 3.28, "estimated_change_at_a_relaxed_volume_eV": {"solution_energy": -0.17, "barrier": -0.22}, "at_the_top": {"neighbours": {"B": {"count": 1, "shortest_Å": 2.12, "mean_Å": 2.12}, "W": {"count": 10, "shortest_Å": 2.43, "mean_Å": 2.89}}, "charge_e": -1.32, "volume_Å³": 19.5, "moment_μB": 0.0}, "moving_most_across_the_top": "B, 2.1 Å from the guest", "at_the_end": {"neighbours": {"B": {"count": 1, "shortest_Å": 2.21, "mean_Å": 2.21}, "W": {"count": 9, "shortest_Å": 2.46, "mean_Å": 2.75}}, "charge_e": -1.36, "volume_Å³": 18.7, "moment_μB": 0.0}, "jump_Å": 2.14, "neighbours_left_behind": 4, "other_atoms_that_moved_over_1_Å": ["B 2.1"], "band": [[0.0, 0.0], [0.1, 0.06], [0.3, 0.32], [0.6, 1.06], [0.9, 1.89], [1.1, 2.64], [1.5, 2.92], [1.8, 2.61], [1.9, 2.38], [2.0, 2.24], [2.1, 2.16]], "other_bands'_tops_eV": ["2.92", "3.19 (unfinished)", "3.52 (unfinished)", "3.61 (unfinished)", "3.54 (unfinished)"], "moved_with_spin": false, "rise_in_the_cell's_pressure_from_start_to_top_GPa": 1.76}}, {"cell": 2, "solution_energy_eV": {"r²SCAN": -0.19, "PBEsol": -0.29, "RPBE": -0.03}, "barrier_eV": {"r²SCAN": 1.68, "PBEsol": 1.63, "RPBE": 1.53}, "top_over_the_element_eV": {"r²SCAN": 1.48, "PBEsol": 1.34, "RPBE": 1.51}, "end_over_start_eV": {"r²SCAN": 1.38, "PBEsol": 1.26, "RPBE": 1.23}, "log10_of_the_hop's_rate_per_s": {"100 °C": {"r²SCAN": -9.8, "PBEsol": -9.1, "RPBE": -7.8, "spread": 2.0}, "400 °C": {"r²SCAN": 0.6, "PBEsol": 0.9, "RPBE": 1.7, "spread": 1.1}}, "host_settled_in_another_run_by_eV": {"r²SCAN": 0.15}, "in_r²SCAN": {"start's_distance_from_the_void_Å": 0.9, "at_the_start": {"neighbours": {"B": {"count": 1, "shortest_Å": 2.26, "mean_Å": 2.26}, "W": {"count": 8, "shortest_Å": 2.57, "mean_Å": 2.74}}, "charge_e": -1.16, "volume_Å³": 19.2, "moment_μB": 0.0, "atoms_near": "B -1.17 -1.59 1.09; W -1.67 1.45 1.31; W 2.52 -0.28 0.52; W -2.02 -1.39 -1.04; W 1.24 -1.71 -1.71; W 0.11 1.74 -2.13; W 0.72 -2.50 0.96; N -0.83 2.66 -0.46; W 1.11 2.58 0.29; N 1.48 -1.06 2.21; W -0.30 -0.52 2.97; N -1.88 -0.11 -2.63; N 2.87 -0.39 -1.54; N 3.07 1.78 0.21"}, "host_atoms_displaced_over_1_Å_at_the_start": {"B": 1, "N": 2}, "rise_in_the_cell's_pressure_on_insertion_GPa": 2.66, "estimated_change_at_a_relaxed_volume_eV": {"solution_energy": -0.09, "barrier": -0.05}, "at_the_top": {"neighbours": {"B": {"count": 1, "shortest_Å": 2.1, "mean_Å": 2.1}, "N": {"count": 1, "shortest_Å": 2.1, "mean_Å": 2.1}, "W": {"count": 9, "shortest_Å": 2.55, "mean_Å": 3.0}}, "charge_e": -0.65, "volume_Å³": 18.3, "moment_μB": 0.0}, "moving_most_across_the_top": "the guest", "at_the_end": {"neighbours": {"B": {"count": 1, "shortest_Å": 2.22, "mean_Å": 2.22}, "N": {"count": 2, "shortest_Å": 2.1, "mean_Å": 2.25}, "W": {"count": 9, "shortest_Å": 2.51, "mean_Å": 2.86}}, "charge_e": -0.71, "volume_Å³": 17.3, "moment_μB": 0.0}, "jump_Å": 1.97, "neighbours_left_behind": 4, "other_atoms_that_moved_over_1_Å": ["B 1.1"], "band": [[0.0, 0.0], [0.2, 0.08], [0.4, 0.12], [0.5, 0.42], [0.8, 1.19], [1.3, 1.65], [1.7, 1.43], [2.0, 1.31]], "other_bands'_tops_eV": ["3.17 (unfinished)", "3.18 (unfinished)", "3.51 (unfinished)", "3.56 (unfinished)", "3.66 (unfinished)"], "moved_with_spin": false, "rise_in_the_cell's_pressure_from_start_to_top_GPa": 0.56}}, {"cell": 2, "end_over_start_eV": {"PBEsol": 0.16, "RPBE": 0.51}, "log10_of_the_hop's_rate_per_s": {"100 °C": {"r²SCAN": -22.7, "PBEsol": -16.7, "RPBE": -20.0, "spread": 6.0}, "400 °C": {"r²SCAN": -6.6, "PBEsol": -3.2, "RPBE": -5.1, "spread": 3.4}}, "in_r²SCAN": {"start's_distance_from_the_void_Å": 1.2, "at_the_start": {"neighbours": {"B": {"count": 2, "shortest_Å": 2.09, "mean_Å": 2.09}, "W": {"count": 9, "shortest_Å": 2.59, "mean_Å": 2.86}}, "charge_e": -1.22, "volume_Å³": 18.0, "moment_μB": 0.0, "atoms_near": "B 1.17 1.30 1.15; B -0.81 -1.66 0.98; W 1.53 -0.48 -2.04; W -1.18 2.24 0.65; W -1.20 -1.80 -1.47; W 1.15 -1.01 2.13; W -1.34 0.99 -2.27; W 0.77 2.50 -1.11; W 0.81 -3.02 -0.01; W -2.93 -0.93 0.67; N -2.71 1.00 1.31; N 2.11 1.43 -2.17; W -0.46 1.23 3.08; B -3.02 -0.26 -1.48; N 1.91 -2.44 -1.53; W 3.32 -0.12 0.97; B 2.70 2.17 0.65"}, "host_atoms_displaced_over_1_Å_at_the_start": {"W": 1}, "rise_in_the_cell's_pressure_on_insertion_GPa": 4.28, "estimated_change_at_a_relaxed_volume_eV": {"solution_energy": -0.3, "barrier": 0.14}, "at_the_top": {"neighbours": {"B": {"count": 1, "shortest_Å": 1.98, "mean_Å": 1.98}, "N": {"count": 1, "shortest_Å": 2.05, "mean_Å": 2.05}, "W": {"count": 9, "shortest_Å": 2.56, "mean_Å": 2.79}}, "charge_e": -0.93, "volume_Å³": 16.7, "moment_μB": 0.0}, "moving_most_across_the_top": "the guest", "at_the_end": {"neighbours": {"B": {"count": 1, "shortest_Å": 2.21, "mean_Å": 2.21}, "W": {"count": 9, "shortest_Å": 2.61, "mean_Å": 2.76}}, "charge_e": -1.18, "volume_Å³": 18.3, "moment_μB": 0.0}, "jump_Å": 3.6, "neighbours_left_behind": 7, "other_atoms_that_moved_over_1_Å": ["B 2.4", "W 2.2", "W 1.7", "W 1.2", "W 1.2", "W 1.0"], "band": [[0.0, 0.0], [0.6, 1.32], [1.8, 2.32], [1.8, 2.12], [1.9, 1.19], [2.0, 1.62], [1.9, 1.75], [2.0, 2.62], [3.0, 1.78], [3.6, 0.28], [3.6, 0.38]], "band's_warnings": ["neb_end_point"], "other_bands'_tops_eV": ["3.66", "4.30", "4.44 (unfinished)", "4.54 (unfinished)", "4.88 (unfinished)", "4.95 (unfinished)"], "moved_with_spin": false, "rise_in_the_cell's_pressure_from_start_to_top_GPa": -1.2}}, {"cell": 3, "took_the_site_of_a_host_atom": "B", "doubts": ["Some of these results are doubtful; see the notes after them."], "solution_energy_eV": {"r²SCAN": 0.4, "PBEsol": 0.18, "RPBE": 0.47}, "barrier_eV": {"r²SCAN": 2.28, "PBEsol": 2.4, "RPBE": 2.15}, "top_over_the_element_eV": {"r²SCAN": 2.68, "PBEsol": 2.58, "RPBE": 2.62}, "end_over_start_eV": {"r²SCAN": 2.24, "PBEsol": 2.36, "RPBE": 2.14}, "log10_of_the_hop's_rate_per_s": {"100 °C": {"r²SCAN": -17.9, "PBEsol": -19.5, "RPBE": -16.1, "spread": 3.4}, "400 °C": {"r²SCAN": -3.9, "PBEsol": -4.8, "RPBE": -3.0, "spread": 1.8}}, "in_r²SCAN": {"start's_distance_from_the_void_Å": 1.5, "at_the_start": {"neighbours": {"B": {"count": 1, "shortest_Å": 2.12, "mean_Å": 2.12}, "W": {"count": 9, "shortest_Å": 2.67, "mean_Å": 2.84}}, "charge_e": -0.93, "volume_Å³": 18.3, "moment_μB": 0.0, "atoms_near": "B -1.77 0.80 0.85; N -1.07 -0.27 -2.38; W 1.07 -1.82 1.64; W 1.73 1.51 1.38; W -0.69 2.55 -0.58; W -0.86 -0.05 2.62; W -0.64 -2.08 -1.71; N 1.33 -2.21 -1.19; W -2.63 0.19 -1.17; W -2.31 -1.75 0.75; W 2.89 -0.74 -0.32; N 0.46 1.89 -2.32; W 2.16 1.91 -1.15; N 2.48 0.12 -2.14; B 1.38 0.04 3.08; B 2.88 -0.41 1.94; B -1.03 -2.32 2.41; B -2.88 1.99 0.29"}, "host_atoms_displaced_over_1_Å_at_the_start": {"B": 2, "W": 1}, "rise_in_the_cell's_pressure_on_insertion_GPa": 2.24, "estimated_change_at_a_relaxed_volume_eV": {"solution_energy": -0.07, "barrier": -0.15}, "at_the_top": {"neighbours": {"B": {"count": 1, "shortest_Å": 2.07, "mean_Å": 2.07}, "W": {"count": 9, "shortest_Å": 2.51, "mean_Å": 2.87}}, "charge_e": -1.0, "volume_Å³": 19.8, "moment_μB": 0.0}, "moving_most_across_the_top": "the guest", "at_the_end": {"neighbours": {"B": {"count": 2, "shortest_Å": 2.11, "mean_Å": 2.32}, "W": {"count": 8, "shortest_Å": 2.51, "mean_Å": 2.79}}, "charge_e": -1.0, "volume_Å³": 19.8, "moment_μB": 0.0}, "jump_Å": 2.39, "neighbours_left_behind": 5, "other_atoms_that_moved_over_1_Å": ["B 2.0", "W 1.5", "W 1.1"], "band": [[0.0, 0.0], [0.1, 0.84], [0.1, 1.91], [0.0, 1.17], [0.3, 1.48], [0.5, 1.41], [0.9, 1.36], [1.4, 1.38], [1.6, 1.79], [2.2, 2.34], [2.4, 2.27]], "other_bands'_tops_eV": ["2.77", "2.84 (unfinished)", "3.61 (unfinished)", "3.69 (unfinished)"], "moved_with_spin": false, "rise_in_the_cell's_pressure_from_start_to_top_GPa": 1.66}, "notes_on_the_results": {"doubts": ["The end lies under 0.05 eV below the top, on the band or in the single points, so the guest may fall straight back."]}}, {"cell": 3, "took_the_site_of_a_host_atom": "W", "solution_energy_eV": {"PBEsol": 0.98, "RPBE": 0.93}, "barrier_eV": {"PBEsol": 0.9, "RPBE": 0.83}, "top_over_the_element_eV": {"PBEsol": 1.89, "RPBE": 1.76}, "end_over_start_eV": {"PBEsol": 0.22, "RPBE": 0.3}, "log10_of_the_hop's_rate_per_s": {"100 °C": {"r²SCAN": 0.6, "PBEsol": 0.7, "RPBE": 1.7, "spread": 1.1}, "400 °C": {"r²SCAN": 6.3, "PBEsol": 6.4, "RPBE": 7.0, "spread": 0.7}}, "in_r²SCAN": {"start's_distance_from_the_void_Å": 1.5, "at_the_start": {"neighbours": {"B": {"count": 2, "shortest_Å": 2.07, "mean_Å": 2.19}, "W": {"count": 8, "shortest_Å": 2.6, "mean_Å": 2.86}}, "charge_e": -0.96, "volume_Å³": 18.7, "moment_μB": 0.0}, "host_atoms_displaced_over_1_Å_at_the_start": {"N": 1, "W": 1}, "rise_in_the_cell's_pressure_on_insertion_GPa": 3.04, "estimated_change_at_a_relaxed_volume_eV": {"solution_energy": -0.13, "barrier": -0.12}, "at_the_top": {"neighbours": {"B": {"count": 2, "shortest_Å": 2.11, "mean_Å": 2.38}, "W": {"count": 8, "shortest_Å": 2.57, "mean_Å": 2.86}}, "charge_e": -1.03, "volume_Å³": 19.8, "moment_μB": 0.0}, "moving_most_across_the_top": "the guest", "at_the_end": {"neighbours": {"B": {"count": 1, "shortest_Å": 2.09, "mean_Å": 2.09}, "W": {"count": 8, "shortest_Å": 2.6, "mean_Å": 2.73}}, "charge_e": -1.3, "volume_Å³": 19.1, "moment_μB": 0.0}, "jump_Å": 2.48, "neighbours_left_behind": 6, "other_atoms_that_moved_over_1_Å": ["W 1.4"], "band": [[0.0, 0.0], [0.6, 0.23], [0.8, 0.31], [0.9, 0.66], [1.2, 0.8], [1.6, 0.94], [2.0, 0.68], [2.3, 0.42], [2.4, 0.34], [2.4, 0.29], [2.5, 0.23]], "other_bands'_tops_eV": ["0.94", "3.15 (unfinished)", "4.04 (unfinished)"], "moved_with_spin": false, "rise_in_the_cell's_pressure_from_start_to_top_GPa": 1.15}}], "run_times": ["a search for paths on the learned potential PET-MAD-S 1.6 (111 atoms): 2,668 s on 16 vCPUs (Intel Xeon).", "r²SCAN relaxations and elastic bands in our DFT code, for a guest in a void, 22 runs (111 atoms): 36 to 123 s each on one H100.", "searches for saddles and their ends with a learned potential, and not DFT, 9 runs (111 atoms): 38 to 162 s each on one shared H100.", "a search for paths on the learned potential PET-MAD-S 1.6, 5 runs (111 atoms): 1,380 to 2,429 s each on 4 vCPUs (AMD EPYC).", "searches for lower electronic states, and single points in r²SCAN, PBEsol and RPBE, in our DFT code, 6 runs (111 atoms): 91 to 101 s each on one H100.", "r²SCAN relaxation of an element's crystal in our DFT code (1 atoms): 10 s on 8 vCPUs (AMD EPYC).", "PBEsol relaxation of an element's crystal in our DFT code (1 atoms): 7 s on 8 vCPUs (AMD EPYC).", "RPBE relaxation of an element's crystal in our DFT code (1 atoms): 7 s on 8 vCPUs (AMD EPYC).", "searches for lower electronic states, and single points in r²SCAN, PBEsol and RPBE, in our DFT code, 3 runs (110 atoms): 907 to 1,099 s each on 16 vCPUs (AMD EPYC)."]}